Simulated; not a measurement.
{"formula": "BaAu2GeSe2S2", "space_group": "C2", "property": "lattice thermal conductivity", "of": {"temperature_K": 300}, "method": {"name": "the phonons' Boltzmann equation with three-phonon, four-phonon and isotope scattering, and wave-like tunnelling between branches, on forces from r²SCAN+rVV10", "program": "The DFT code, phono3py 4.13 and FourPhonon 1.3, with our own scripts for the force constants", "known_error": "In our test of r²SCAN near 300 K on 44 crystals that are bonded in three dimensions, it lay typically 13% above single crystals' measured values and 50% above polycrystals', and one in ten was off by a factor of 2."}, "notes": ["Se and S are ordered here on sites with like surroundings, over which a real sample may mix them at random. The conductivity is the ordered model's. Scattering by disorder is left out, so the disordered alloy's may be several times lower, above all where it mixes unlike masses.", "The conductivity is a mean over directions, for the perfect lattice as it is at 0 K, whether or not that survives to this temperature.", "The force constants were fitted to the forces in 178 randomly displaced supercells, with Born charges found by perturbation theory with r²SCAN.", "The strongest bonds set the cubic forces' share, which says little of a loosely held atom.", "The carriers' medians are weighted by the heat that each mode carries, and that of the free path needn't be the product of the other two. These medians follow whichever modes still carry the heat, so more scattering can raise them.", "The carriers' speed along a direction is only its part that way, and the figures that name no direction are of the mean.", "Branches are counted from the lowest at each wavevector.", "The phonons' mesh has 1,386 wavevectors, and a listed mode's share of the heat is that of all its equivalent wavevectors together. The modes nearest Γ also stand for the longer waves that the mesh misses, so their shares, and those of the lowest frequencies, depend on the mesh.", "Tunnelling between branches is in the conductivity, and is left out of the shares of the heat and of the medians.", "Wavevectors q are in the reciprocal axes of the conventional cell.", "The values leave out spin–orbit coupling."], "caution": "The crystal's structure or ground state is in some doubt; see the notes after the results.", "values": {"conductivity_W_per_m_K": 1.2, "conductivity_by_axis_W_per_m_K": {"a": 1.4, "b": 0.55, "c": 1.9}, "principal_conductivities_W_per_m_K": [0.55, 1.1, 1.9], "isotopically_pure_conductivity_W_per_m_K": 1.2, "conductivity_in_100_nm_grains_W_per_m_K": 0.9, "conductivity_by_axis_within_one_100_nm_grain_W_per_m_K": {"a": 1.0, "b": 0.43, "c": 1.4}, "frequency_below_which_heat_is_carried_in_100_nm_grains_cm-1": {"50%": 30, "90%": 69}, "percent_of_heat_by_the_lowest_three_branches_in_100_nm_grains": 66, "lattice_thermal_diffusivity_mm2_per_s": 0.79, "isochoric_heat_capacity_MJ_per_m3_K": 1.49, "heat_carriers": {"median_free_path_nm": 14, "median_speed_km_per_s": 1.2, "median_lifetime_ps": 11, "percent_of_heat_capacity_that_carries_half_the_heat": 1.7}, "heat_carriers_along_the_best_direction": {"median_speed_km_per_s": 1.1, "median_lifetime_ps": 9.6, "percent_of_heat_capacity_that_carries_half_the_heat": 1.6}, "heat_carriers_along_the_worst_direction": {"median_speed_km_per_s": 0.82, "median_lifetime_ps": 14, "percent_of_heat_capacity_that_carries_half_the_heat": 0.47}, "frequency_below_which_heat_is_carried_cm-1": {"50%": 26, "90%": 63}, "percent_of_heat_by_frequency_cm-1": {"0 to 10": 8, "10 to 20": 28, "20 to 30": 25, "30 to 40": 11, "40 to 50": 7, "50 to 60": 9, "60 to 70": 6, "70 to 80": 2, "80 to 90": 1, "over 90": 5}, "percent_of_heat_by_branch": {"1": 23, "2": 27, "3": 23, "4": 3, "5": 4, "6": 3, "7 to 24": 17}, "modes_that_carry_the_most_heat": [{"branch": 3, "at": "q = (1/7, 0, −1/11)", "equivalent_wavevectors": 2, "frequency_cm-1": 17, "speed_km_per_s": 3.3, "lifetime_ps": 56, "percent_of_heat": 2.8}, {"branch": 3, "at": "q = (1/7, 0, 0)", "equivalent_wavevectors": 2, "frequency_cm-1": 15, "speed_km_per_s": 2.5, "lifetime_ps": 87, "percent_of_heat": 2.7}, {"branch": 3, "at": "q = (0, 0, 1/11)", "equivalent_wavevectors": 2, "frequency_cm-1": 19, "speed_km_per_s": 3.2, "lifetime_ps": 45, "percent_of_heat": 2.3}, {"branch": 2, "at": "q = (0, 0, 1/11)", "equivalent_wavevectors": 2, "frequency_cm-1": 10, "speed_km_per_s": 1.7, "lifetime_ps": 140, "percent_of_heat": 2.2}, {"branch": 3, "at": "q = (1/7, 1/9, −1/11)", "equivalent_wavevectors": 4, "frequency_cm-1": 22, "speed_km_per_s": 3.0, "lifetime_ps": 20, "percent_of_heat": 1.5}, {"branch": 3, "at": "q = (0, 1/9, 0)", "equivalent_wavevectors": 2, "frequency_cm-1": 12, "speed_km_per_s": 2.4, "lifetime_ps": 58, "percent_of_heat": 1.4}, {"branch": 2, "at": "q = (1/7, 0, 0)", "equivalent_wavevectors": 2, "frequency_cm-1": 9, "speed_km_per_s": 1.6, "lifetime_ps": 110, "percent_of_heat": 1.4}, {"branch": 3, "at": "q = (0, 1/9, 1/11)", "equivalent_wavevectors": 4, "frequency_cm-1": 22, "speed_km_per_s": 3.0, "lifetime_ps": 20, "percent_of_heat": 1.4}], "heat_capacity_weighted_anharmonic_linewidth_percent_of_frequency": 2.8, "cubic_forces_at_classical_thermal_displacements_percent_of_harmonic": 21, "four_phonon_percent_of_heat_carrying_phonons_scattering": 13, "tunnelling_percent_of_conductivity": 5}, "structure": {"cell": {"a": 10.296, "b": 7.807, "c": 6.536, "beta": 127.5}, "sites": [["Ba", "2a", 0, 0, 0], ["Au", "4c", 0.1781, 0.4825, 0.16], ["Ge", "2b", 0, 0.487, 0.5], ["Se", "4c", 0.1684, 0.6654, 0.4557], ["S", "4c", 0.1619, 0.3191, 0.8477]], "relaxed_in": "r²SCAN+rVV10", "starting_structure": "a calculated one from the Open Quantum Materials Database"}, "ground_state": {"method": "r²SCAN+rVV10", "program": "dft", "energy_above_hull_meV_per_atom": 29, "magnetic_order": "none"}, "notes_on_the_results": {"notes": ["The direction of the lowest principal value lies along b.", "The conductivity would be 15% higher without four-phonon scattering, and 1% lower in the relaxation-time approximation.", "Our own correction for the longest sound waves, which phono3py's mesh samples poorly, gives 10% of the conductivity.", "The grains' walls are taken to scatter every phonon. The conductivity in grains includes 0.06 W/(m K) of tunnelling, which was calculated again with the walls' scattering added to the modes' widths. The values by axis within one grain include tunnelling.", "Tunnelling isn't calculated again for the mean values without four-phonon scattering and with one isotope of each element, but is held at 0.06 W/(m K).", "By the fitted force constants, the lowest optical mode at Γ is 33 cm⁻¹, with 52% of its kinetic energy on Ba, 24% on Au and 17% on Se; and the lowest mode of the waves that double the cell, at q = (1/2, 1/2, 1/2), is 17 cm⁻¹, with 40% of its kinetic energy on Au, 28% on Se, 11% on Ba and 11% on S. Under 40 cm⁻¹ the fit can be off by tens of cm⁻¹, and can hide a weak instability. A mode can be low because its atoms are heavy, so these shares needn't show which atom is held most loosely.", "A separate calculation of its harmonic spectrum, by frozen waves, found no imaginary mode at its own wavevectors.", "The remaining notes are on the crystal's structure and ground state.", "At its size, the gap in r²SCAN+rVV10 is typically 20 to 40% too narrow, by our tests, and can be under half the real one."]}, "run_times": {"this_property": ["Drawing of randomly displaced supercells: 2 s on 4 vCPUs (AMD EPYC).", "r²SCAN+rVV10 single point, 146 runs: from 5 s (32 atoms, 2×2×2 k-mesh) to 21 s (40 atoms, 12 k-points) on 16 vCPUs, summing to 29 min.", "r²SCAN+rVV10 single point, 36 runs (24 atoms): from 16 s (9 k-points) to 30 s (12 k-points) on 4 vCPUs (AMD EPYC), summing to 14 min.", "r²SCAN DFPT permittivity and Born charges with their ground state (8 atoms, 108 k-points, further k-points of its own for the field's response): 46 s on 16 vCPUs (AMD EPYC).", "phono3py and FourPhonon, phonon Boltzmann transport with three-phonon scattering and randomly sampled four-phonon processes, after a fit of force constants to given forces (8 atoms, 1,386 three-phonon q-points): 8.9 min on 16 vCPUs (AMD EPYC).", "Together these used 11 vCPU-hours."]}}